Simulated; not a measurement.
{"material": "amorphous SiO₂/largely crystalline HfO₂ with an oxide layer of 75% Dy and 25% Ce", "family": "dipole layers between amorphous silica and largely crystalline hafnia", "design": {"dopant": "Ce", "codopant": "Dy", "share": 75}, "added_cations_1e14_per_cm2": {"Ce": 1.81, "Dy": 5.44}, "method": "Learned potentials made this structure. NEP89 quenched the two films, and PET-MAD relaxed them, and then, with every mass set to 25 u, melted the middle of the stack at 5000 K, held it at 3200 K for 4.5 ps, cooled it to 1400 K in 9 ps and then to 100 K, and relaxed it. r²SCAN in our DFT code at 500 eV (PAW, Γ point, dipole correction) then relaxed it for up to 12 steps, towards 0.12 eV/Å. Atoms tagged 0 stayed where the potentials put them, and those tagged 2 moved as one body. The undoped stacks' and crystalline oxides' values were calculated beforehand in our DFT code, with the same PAW files. A threshold shift is the vacuum step of a blank, which is the same stack with a layer of HfO₂, less this stack's. The learned potential is poor for open 4f shells, so it melted Y in place of Dy, and only the DFT relaxation tells the two apart. There Dy is trivalent, with its 4f electrons held in the core, so their levels are left out of the gap.", "check_against_measurements": "This method missed its check: for six elements, differences between mean shifts were 0.32 V off, where 0.25 was allowed and predicting no change gives 0.44. That supports a large change's direction, and not its size. The other quantities are unchecked. No measured shift was compared for Ce. Measured with Dy alone, in other stacks: about −0.25 V from a 1 nm cap, of which an unknown share reached the interface (Van Elshocht et al., Journal of Vacuum Science and Technology B 27, 209, 2009).", "limits": "There is no silicon channel, gate metal or fixed charge, and the layer was put at the interface by hand. The potentials have no explicit long-range electrostatics. PET-MAD's energies favour large dipoles more than r²SCAN's do, so it probably exaggerates differences between layers. The slab's free faces can set its gap. The melt's height is fixed by an assumed volume for each oxide, which the added thickness mostly repeats.", "note": "This is one small glass. Its step scatters from glass to glass by 0.6 to 1.2 V, depending on the layer, so only the mean of many is a prediction. A state's shares are as our DFT code divides it among the atoms, and another division would give other shares.", "caution": "Some of these results are doubtful; see the notes after them.", "zero_of_the_shifts": "The blank only adds HfO₂ to HfO₂, which should shift nothing, yet its vacuum step lies 0.26 ± 0.05 V from that of the stack with no layer, for an unknown cause. So the zero of these shifts is unsure by about that much, and those from the blank were mostly more negative than the measured ones.", "threshold_shift_of_all_cells_V": {"mean": -0.515, "standard_error": 0.065, "cells": 123, "mean_from_the_stack_with_no_layer": -0.246}, "r2SCAN": {"vacuum_step_hafnia_less_silica_eV": -1.994, "slab_gap_eV": 1.659, "highest_filled_state_shares": {"O": 0.95, "Si": 0.03, "Hf": 0.0, "Dy": 0.02, "Ce": 0.0}, "lowest_empty_state_shares": {"O": 0.05, "Si": 0.0, "Hf": 0.0, "Dy": 0.0, "Ce": 0.95}, "threshold_shift_V": 0.304, "largest_force_left_eV_per_angstrom": 0.112, "dopants": {"Ce": {"effective_coordination_number": 4.5, "oxygen_bond_angstrom": 2.183, "share_of_its_oxygens_on_Si": 0.3, "share_of_its_oxygens_on_Hf": 0.7}, "Dy": {"effective_coordination_number": 4.91, "oxygen_bond_angstrom": 2.257, "share_of_its_oxygens_on_Si": 0.46, "share_of_its_oxygens_on_Hf": 0.62}}, "Si_O_Si_bridges": 40, "oxygens_on_one_Si": 16, "O_O_bonds": 0}, "structure_from_the_learned_potentials": {"cell_angstrom": [10.5, 10.5, 29.0], "elements": "O O O O O O O O O Si O O Si Si O Si Si Si O O O O O O O Si O O O O O Si O O O O O O O O O O Si Si Si O Si O O O Si O O O Si Si O O Si Si Si O Si O Si Si O O Si O Si Si O Hf O O O O O O O Hf Hf O O O Hf Hf O Hf O O O Hf Hf O Hf O O O Hf O O O O O O Hf O O O O Hf O O Hf O Hf Hf O O O O Hf O Hf O O O O O Hf O Hf Hf O Hf Hf O Hf O Hf O O Dy Dy Dy O Dy O O O O O O Ce Dy O O O Dy Ce O O O", "tags": "100100010010101110101101110110001101111000110010000000101110111110110000222121121221112121122211111112121211212221111122122112111222221221222122111111111111111111111", "positions_angstrom": [[1.197, 0.204, 10.113], [7.977, 2.748, 6.873], [0.426, 9.484, 7.455], [4.994, 7.565, 12.818], [2.584, 2.646, 5.745], [4.185, 0.449, 6.206], [9.515, 9.741, 5.268], [1.573, 5.596, 9.828], [2.039, 4.202, 7.771], [7.746, 1.691, 8.068], [9.212, 0.729, 11.157], [6.371, 1.012, 7.611], [1.623, 1.584, 9.377], [0.568, 9.525, 5.828], [4.242, 4.94, 13.252], [5.233, 4.852, 9.664], [1.508, 6.48, 12.514], [9.56, 9.828, 8.243], [4.468, 2.14, 12.467], [1.297, 8.131, 5.331], [8.8, 5.985, 10.09], [0.403, 2.606, 9.42], [8.597, 4.931, 5.631], [8.089, 7.777, 11.944], [7.495, 1.949, 9.708], [4.216, 2.094, 10.863], [0.085, 3.268, 6.243], [8.837, 5.121, 12.39], [5.572, 5.724, 11.018], [8.351, 9.051, 7.487], [9.152, 0.88, 8.073], [5.559, 10.349, 6.864], [2.655, 2.278, 10.462], [0.106, 6.815, 11.735], [2.138, 6.81, 7.507], [4.708, 0.753, 10.079], [9.709, 9.212, 9.736], [10.182, 2.697, 16.532], [1.479, 4.84, 12.562], [9.245, 4.48, 8.215], [2.243, 1.184, 7.897], [7.773, 6.522, 7.582], [9.031, 6.597, 11.59], [3.775, 8.381, 11.965], [9.147, 3.828, 6.707], [1.614, 5.299, 5.448], [7.881, 4.897, 13.683], [8.038, 7.598, 5.246], [1.598, 0.23, 5.495], [6.657, 4.666, 8.842], [1.607, 3.85, 6.253], [4.051, 5.562, 8.765], [10.165, 6.702, 6.611], [6.602, 9.758, 5.724], [7.63, 0.701, 10.817], [1.216, 6.734, 6.172], [4.052, 5.723, 20.098], [6.652, 5.918, 13.511], [5.331, 9.81, 9.665], [2.69, 1.112, 6.328], [5.273, 5.934, 12.606], [3.356, 9.589, 12.889], [10.41, 10.127, 10.924], [4.56, 8.724, 10.581], [5.338, 6.011, 17.336], [8.066, 5.465, 8.763], [4.9, 3.367, 10.137], [6.928, 9.921, 10.037], [8.619, 6.443, 6.209], [5.19, 9.317, 8.096], [2.451, 5.576, 8.519], [8.099, 9.102, 5.875], [5.467, 4.057, 21.937], [3.997, 7.558, 23.324], [2.702, 2.311, 23.7], [1.456, 5.86, 20.145], [5.144, 9.308, 23.75], [5.413, 7.279, 18.46], [9.242, 7.19, 18.5], [7.997, 4.059, 21.747], [7.076, 5.705, 20.01], [6.584, 5.808, 22.228], [1.333, 2.311, 22.225], [9.082, 10.338, 18.139], [1.892, 1.662, 14.174], [1.997, 7.268, 17.945], [1.334, 9.31, 22.222], [8.572, 6.926, 16.308], [10.395, 2.308, 23.751], [5.433, 2.475, 17.631], [2.554, 8.982, 15.982], [2.702, 9.312, 23.697], [2.701, 5.814, 23.698], [3.997, 0.558, 23.327], [7.95, 3.886, 19.615], [1.644, 4.195, 18.167], [0.436, 5.936, 18.438], [3.975, 2.286, 19.054], [6.9, 5.889, 16.894], [0.145, 6.655, 16.438], [8.438, 3.221, 15.972], [2.747, 7.56, 21.74], [1.655, 9.365, 20.033], [5.142, 5.807, 23.75], [4.762, 4.568, 17.855], [7.952, 5.81, 23.704], [6.672, 2.347, 20.057], [3.06, 4.093, 19.607], [0.217, 4.06, 21.938], [6.428, 0.669, 17.87], [0.218, 7.56, 21.937], [10.396, 9.309, 23.75], [9.248, 7.559, 23.33], [7.872, 1.404, 15.503], [9.212, 2.142, 19.573], [2.231, 6.813, 15.812], [8.234, 8.262, 14.929], [8.223, 10.063, 16.247], [3.996, 4.057, 23.328], [7.997, 0.559, 21.745], [6.933, 9.322, 20.09], [7.953, 2.311, 23.705], [7.999, 7.558, 21.746], [0.328, 2.579, 18.407], [1.626, 2.418, 20.129], [6.584, 2.31, 22.23], [3.932, 9.754, 18.671], [9.594, 4.452, 18.611], [4.371, 6.832, 16.27], [2.747, 0.56, 21.741], [5.469, 0.56, 21.938], [9.25, 0.558, 23.328], [0.218, 0.559, 21.934], [1.332, 5.811, 22.224], [2.748, 0.592, 19.59], [5.144, 2.308, 23.754], [6.585, 9.309, 22.227], [7.754, 0.612, 19.444], [5.471, 7.558, 21.937], [9.247, 4.059, 23.331], [7.953, 9.312, 23.703], [7.376, 7.568, 19.244], [2.744, 4.06, 21.743], [10.394, 5.81, 23.752], [0.766, 9.369, 17.562], [1.519, 9.934, 14.073], [6.87, 8.82, 13.267], [7.346, 8.458, 17.305], [6.007, 1.571, 14.044], [1.448, 0.871, 18.068], [8.706, 5.195, 15.077], [6.121, 9.961, 15.089], [2.717, 7.192, 11.678], [6.945, 0.523, 12.314], [10.176, 9.824, 15.78], [2.819, 3.412, 14.051], [4.888, 9.105, 16.77], [4.837, 2.33, 15.794], [7.315, 3.328, 17.637], [1.572, 7.243, 13.964], [0.257, 4.277, 10.643], [3.361, 7.606, 19.664], [7.457, 3.377, 13.986], [2.401, 4.885, 15.495], [0.324, 9.56, 12.34]]}, "structure_after_r2SCAN": {"cell_angstrom": [10.5, 10.5, 29.0], "elements": "O O O O O O O O O Si O O Si Si O Si Si Si O O O O O O O Si O O O O O Si O O O O O O O O O O Si Si Si O Si O O O Si O O O Si Si O O Si Si Si O Si O Si Si O O Si O Si Si O Hf O O O O O O O Hf Hf O O O Hf Hf O Hf O O O Hf Hf O Hf O O O Hf O O O O O O Hf O O O O Hf O O Hf O Hf Hf O O O O Hf O Hf O O O O O Hf O Hf Hf O Hf Hf O Hf O Hf O O Dy Dy Dy O Dy O O O O O O Ce Dy O O O Dy Ce O O O", "tags": "100100010010101110101101110110001101111000110010000000101110111110110000222121121221112121122211111112121211212221111122122112111222221221222122111111111111111111111", "positions_angstrom": [[1.179, 0.236, 10.112], [7.977, 2.748, 6.873], [0.426, 9.484, 7.455], [4.877, 7.615, 12.799], [2.584, 2.646, 5.745], [4.185, 0.449, 6.206], [9.515, 9.741, 5.268], [1.56, 5.591, 9.817], [2.039, 4.202, 7.771], [7.746, 1.691, 8.068], [9.195, 0.782, 11.117], [6.371, 1.012, 7.611], [1.59, 1.605, 9.347], [0.568, 9.525, 5.828], [4.215, 4.975, 13.159], [5.238, 4.877, 9.653], [1.468, 6.563, 12.35], [9.56, 9.828, 8.243], [4.36, 2.15, 12.413], [1.297, 8.131, 5.331], [8.82, 6.026, 10.041], [0.36, 2.614, 9.377], [8.597, 4.931, 5.631], [8.028, 7.867, 11.818], [7.486, 2.015, 9.683], [4.171, 2.129, 10.808], [0.085, 3.268, 6.243], [8.822, 5.242, 12.322], [5.569, 5.8, 10.971], [8.351, 9.051, 7.487], [9.152, 0.88, 8.073], [5.559, 10.349, 6.864], [2.622, 2.334, 10.397], [0.074, 6.949, 11.614], [2.138, 6.81, 7.507], [4.687, 0.803, 10.015], [9.691, 9.222, 9.736], [10.06, 2.76, 16.295], [1.41, 4.928, 12.46], [9.245, 4.48, 8.215], [2.243, 1.184, 7.897], [7.773, 6.522, 7.582], [9.01, 6.711, 11.507], [3.711, 8.448, 11.899], [9.147, 3.828, 6.707], [1.614, 5.299, 5.448], [7.82, 5.01, 13.562], [8.038, 7.598, 5.246], [1.598, 0.23, 5.495], [6.657, 4.666, 8.842], [1.607, 3.85, 6.253], [4.051, 5.562, 8.765], [10.165, 6.702, 6.611], [6.602, 9.758, 5.724], [7.62, 0.766, 10.772], [1.216, 6.734, 6.172], [3.867, 5.864, 19.847], [6.603, 6.043, 13.433], [5.339, 9.866, 9.636], [2.69, 1.112, 6.328], [5.219, 6.008, 12.543], [3.268, 9.658, 12.801], [10.378, 10.163, 10.898], [4.62, 8.794, 10.601], [5.214, 6.152, 17.124], [8.066, 5.465, 8.763], [4.905, 3.404, 10.153], [6.935, 9.982, 9.994], [8.619, 6.443, 6.209], [5.19, 9.317, 8.096], [2.451, 5.576, 8.519], [8.099, 9.102, 5.875], [5.268, 4.203, 21.67], [3.799, 7.703, 23.057], [2.503, 2.456, 23.432], [1.26, 5.972, 19.893], [4.945, 9.453, 23.482], [5.259, 7.424, 18.246], [9.114, 7.313, 18.298], [7.798, 4.204, 21.48], [6.903, 5.845, 19.761], [6.385, 5.953, 21.96], [1.134, 2.456, 21.957], [8.938, 10.477, 17.939], [1.712, 1.774, 13.982], [1.886, 7.352, 17.742], [1.136, 9.455, 21.955], [8.453, 7.073, 16.109], [10.197, 2.453, 23.484], [5.257, 2.609, 17.432], [2.456, 9.127, 15.859], [2.504, 9.458, 23.43], [2.502, 5.959, 23.431], [3.799, 0.703, 23.06], [7.773, 4.032, 19.339], [1.46, 4.294, 17.922], [0.28, 6.038, 18.169], [3.788, 2.429, 18.838], [6.784, 6.038, 16.724], [0.034, 6.835, 16.22], [8.324, 3.326, 15.789], [2.549, 7.705, 21.472], [1.469, 9.507, 19.772], [4.944, 5.952, 23.482], [4.624, 4.71, 17.628], [7.753, 5.956, 23.436], [6.48, 2.501, 19.79], [2.865, 4.23, 19.36], [0.018, 4.206, 21.67], [6.251, 0.799, 17.634], [0.02, 7.705, 21.669], [10.197, 9.455, 23.482], [9.05, 7.704, 23.062], [7.775, 1.514, 15.309], [9.022, 2.298, 19.34], [2.146, 6.925, 15.622], [8.109, 8.39, 14.722], [8.107, 10.18, 16.031], [3.798, 4.202, 23.06], [7.799, 0.705, 21.478], [6.744, 9.464, 19.836], [7.755, 2.456, 23.437], [7.8, 7.704, 21.478], [0.152, 2.681, 18.171], [1.436, 2.551, 19.88], [6.386, 2.455, 21.962], [3.783, 9.896, 18.478], [9.402, 4.573, 18.289], [4.273, 6.97, 16.042], [2.548, 0.705, 21.474], [5.271, 0.705, 21.67], [9.051, 0.703, 23.061], [0.02, 0.705, 21.666], [1.134, 5.956, 21.956], [2.58, 0.737, 19.337], [4.945, 2.454, 23.487], [6.387, 9.454, 21.96], [7.571, 0.75, 19.196], [5.273, 7.704, 21.669], [9.049, 4.204, 23.064], [7.754, 9.457, 23.435], [7.236, 7.707, 19.015], [2.546, 4.205, 21.476], [10.196, 5.955, 23.485], [0.622, 9.455, 17.386], [1.44, 10.086, 13.981], [6.742, 8.928, 13.073], [7.221, 8.592, 17.098], [5.916, 1.67, 13.924], [1.291, 0.987, 17.823], [8.621, 5.297, 14.966], [6.011, 10.084, 14.907], [2.682, 7.265, 11.514], [6.896, 0.612, 12.237], [10.055, 9.915, 15.6], [2.713, 3.505, 13.923], [4.744, 9.249, 16.548], [4.647, 2.421, 15.612], [7.133, 3.448, 17.395], [1.55, 7.344, 13.785], [0.162, 4.311, 10.552], [3.217, 7.759, 19.417], [7.37, 3.491, 13.818], [2.276, 5.011, 15.371], [0.241, 9.589, 12.314]]}, "notes_on_the_results": {"known_limit": "Where our DFT code holds a lanthanide's 4f shell in the core, it uses pslibrary's PAW files with an added f projector. That projector was set by agreement with VASP, so a repeat in VASP isn't wholly independent. "}, "run_times": ["melt and quench of 2 cells with the learned potential PET-MAD, 64 runs (165 atoms): 2,135 to 6,013 s each on 4 vCPUs (AMD EPYC, Intel Xeon).", "r²SCAN relaxation in our DFT code, 128 runs (165 atoms): 300 to 4,334 s each on 16 vCPUs (AMD EPYC, Intel Xeon).", "HSE06 single point in our DFT code, 4 runs (165 atoms): 596 to 1,143 s each on 16 vCPUs (AMD EPYC, Intel Xeon)."]}